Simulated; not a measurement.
{"material": "amorphous SiO₂/largely crystalline HfO₂ with an oxide layer of 75% Zr and 25% Pm", "family": "dipole layers between amorphous silica and largely crystalline hafnia", "design": {"dopant": "Zr", "codopant": "Pm", "share": 25}, "added_cations_1e14_per_cm2": {"Pm": 1.81, "Zr": 5.44}, "method": "Learned potentials made this structure. NEP89 quenched the two films, and PET-MAD relaxed them, and then, with every mass set to 25 u, melted the middle of the stack at 5000 K, held it at 3200 K for 4.5 ps, cooled it to 1400 K in 9 ps and then to 100 K, and relaxed it. r²SCAN in our DFT code at 500 eV (PAW, Γ point, dipole correction) then relaxed it for up to 12 steps, towards 0.12 eV/Å. Atoms tagged 0 stayed where the potentials put them, and those tagged 2 moved as one body. The undoped stacks' and crystalline oxides' values were calculated beforehand in our DFT code, with the same PAW files. A threshold shift is the vacuum step of a blank, which is the same stack with a layer of HfO₂, less this stack's. The learned potential is poor for open 4f shells, so it melted La in place of Pm, and only the DFT relaxation tells the two apart. There Pm is trivalent, with its 4f electrons held in the core, so their levels are left out of the gap.", "check_against_measurements": "This method missed its check: for six elements, differences between mean shifts were 0.32 V off, where 0.25 was allowed and predicting no change gives 0.44. That supports a large change's direction, and not its size. The other quantities are unchecked. No measured shift was compared for Pm. No measured shift was compared for Zr.", "limits": "There is no silicon channel, gate metal or fixed charge, and the layer was put at the interface by hand. The potentials have no explicit long-range electrostatics. PET-MAD's energies favour large dipoles more than r²SCAN's do, so it probably exaggerates differences between layers. The slab's free faces can set its gap. The melt's height is fixed by an assumed volume for each oxide, which the added thickness mostly repeats.", "note": "This is one small glass. Its step scatters from glass to glass by 0.6 to 1.2 V, depending on the layer, so only the mean of many is a prediction. A state's shares are as our DFT code divides it among the atoms, and another division would give other shares.", "caution": "Some of these results are doubtful; see the notes after them.", "zero_of_the_shifts": "The blank only adds HfO₂ to HfO₂, which should shift nothing, yet its vacuum step lies 0.26 ± 0.05 V from that of the stack with no layer, for an unknown cause. So the zero of these shifts is unsure by about that much, and those from the blank were mostly more negative than the measured ones. This layer's mean shift is negative from the blank and positive from the stack with no layer, so the calculation doesn't show which way it moves a threshold.", "threshold_shift_of_all_cells_V": {"mean": -0.224, "standard_error": 0.069, "cells": 126, "mean_from_the_stack_with_no_layer": 0.037}, "r2SCAN": {"vacuum_step_hafnia_less_silica_eV": -2.02, "slab_gap_eV": 3.96, "highest_filled_state_shares": {"O": 0.94, "Si": 0.0, "Hf": 0.05, "Zr": 0.01, "Pm": 0.0}, "lowest_empty_state_shares": {"O": 0.42, "Si": 0.0, "Hf": 0.32, "Zr": 0.09, "Pm": 0.16}, "threshold_shift_V": 0.966, "largest_force_left_eV_per_angstrom": 0.105, "dopants": {"Pm": {"effective_coordination_number": 4.93, "oxygen_bond_angstrom": 2.367, "share_of_its_oxygens_on_Si": 0.22, "share_of_its_oxygens_on_Hf": 0.56}, "Zr": {"effective_coordination_number": 5.45, "oxygen_bond_angstrom": 2.107, "share_of_its_oxygens_on_Si": 0.21, "share_of_its_oxygens_on_Hf": 0.72}}, "Si_O_Si_bridges": 44, "oxygens_on_one_Si": 8, "O_O_bonds": 0}, "structure_from_the_learned_potentials": {"cell_angstrom": [10.5, 10.5, 29.0], "elements": "O Si O O O Si Si Si Si O O Si O O Si O O Si O O O Si O O O O O Si Si Si O O O O O Si O Si O Si O O O Si Si O O O Si Si O O Si O Si O O O O O O Si O O Si O O O O O O Si Hf O O Hf O Hf O Hf O O Hf O Hf O O O O O Hf Hf Hf O O Hf O O O Hf O Hf O Hf O O O O Hf Hf Hf Hf O Hf O O O Hf O O O O O Hf O Hf O O O O Hf O O O O Hf O O O O O Hf O O O Zr Zr Zr Pm O Zr O O Zr O O O Zr O O O O O O O O Pm", "tags": "00010110100001111010110111100011010001011100000110011110100001100101011122221121112222111111222122112222111122111222211221212211111221112122221111111111111111111111111", "positions_angstrom": [[9.705, 2.914, 5.235], [5.353, 4.503, 6.646], [2.316, 9.972, 5.76], [5.911, 3.808, 10.652], [0.91, 6.389, 7.576], [9.61, 5.868, 11.847], [6.176, 10.266, 11.474], [0.956, 6.766, 5.976], [2.011, 5.098, 11.448], [6.154, 0.969, 7.842], [7.594, 1.298, 5.673], [10.492, 2.656, 8.386], [0.578, 3.699, 7.29], [8.002, 8.62, 9.81], [5.125, 2.438, 11.057], [1.616, 7.499, 9.813], [1.683, 10.03, 10.316], [9.18, 1.547, 6.012], [5.556, 10.042, 9.953], [6.654, 5.392, 6.267], [1.412, 3.593, 11.671], [1.327, 8.568, 10.977], [1.204, 1.643, 8.763], [10.394, 10.241, 13.447], [10.206, 8.628, 11.328], [2.256, 8.506, 12.3], [9.353, 4.262, 12.025], [7.882, 5.614, 7.272], [3.874, 9.891, 6.296], [2.011, 6.292, 8.761], [0.727, 6.065, 11.826], [6.434, 6.287, 9.927], [5.508, 2.968, 6.129], [3.28, 2.998, 14.837], [10.183, 0.298, 5.662], [0.75, 9.684, 6.225], [4.953, 0.424, 5.594], [7.835, 7.071, 9.558], [9.308, 1.839, 7.61], [3.472, 1.923, 13.651], [9.7, 0.133, 9.796], [4.15, 2.67, 12.36], [0.666, 5.363, 5.153], [6.073, 1.426, 6.276], [3.725, 6.947, 6.459], [9.153, 5.271, 6.428], [5.13, 4.514, 8.267], [2.231, 5.067, 9.787], [10.367, 3.211, 11.344], [10.303, 4.247, 5.969], [4.221, 5.457, 6.001], [9.99, 3.277, 9.772], [0.727, 0.134, 9.171], [7.788, 9.998, 11.762], [6.279, 4.748, 9.39], [3.804, 10.355, 7.861], [10.241, 1.767, 12.023], [2.442, 7.147, 5.523], [4.506, 8.368, 6.222], [0.769, 9.697, 7.859], [0.193, 8.203, 5.76], [8.966, 9.522, 10.738], [0.414, 2.093, 14.637], [7.91, 7.113, 7.923], [4.909, 0.551, 8.81], [3.244, 5.413, 12.4], [7.689, 4.542, 8.493], [4.396, 1.828, 9.72], [3.37, 6.848, 8.055], [5.188, 9.525, 12.535], [8.985, 6.307, 10.414], [0.548, 1.19, 13.292], [0.879, 6.628, 23.408], [0.871, 2.626, 21.84], [0.879, 5.151, 22.024], [4.377, 1.374, 23.42], [8.359, 0.878, 18.93], [10.215, 9.202, 15.059], [2.629, 5.478, 23.84], [1.044, 2.544, 19.798], [2.561, 1.046, 16.791], [10.021, 0.162, 16.428], [6.126, 4.037, 22.314], [6.129, 0.226, 23.847], [0.875, 1.371, 23.42], [7.875, 10.405, 22.026], [6.132, 6.537, 20.176], [2.837, 5.728, 16.225], [2.71, 6.413, 19.858], [6.041, 3.829, 20.078], [7.681, 2.604, 19.758], [2.551, 10.247, 18.604], [7.878, 6.627, 23.411], [4.374, 7.875, 21.833], [0.877, 10.406, 22.019], [0.933, 7.492, 19.708], [2.626, 2.668, 23.795], [7.872, 2.628, 21.835], [2.591, 3.817, 20.121], [6.429, 0.061, 18.636], [6.13, 7.917, 23.788], [7.876, 1.376, 23.419], [4.378, 10.402, 22.032], [2.627, 4.036, 22.319], [9.753, 9.009, 20.132], [6.657, 6.142, 15.375], [2.641, 1.261, 20.026], [9.676, 3.538, 20.111], [6.127, 9.289, 22.316], [9.626, 9.292, 22.305], [2.118, 7.612, 16.386], [4.483, 2.281, 19.735], [5.968, 0.094, 16.6], [4.378, 6.622, 23.415], [2.621, 7.92, 23.786], [9.62, 2.672, 23.796], [7.873, 7.877, 21.826], [9.605, 5.032, 18.165], [9.519, 4.965, 16.201], [9.628, 5.482, 23.838], [4.376, 5.151, 22.025], [3.869, 3.257, 17.94], [9.628, 7.923, 23.776], [4.449, 7.463, 19.68], [4.374, 2.624, 21.835], [2.626, 9.288, 22.311], [6.1, 2.264, 18.111], [5.961, 9.023, 19.932], [1.017, 6.18, 18.046], [6.162, 1.208, 20.33], [9.619, 9.948, 18.364], [9.628, 0.228, 23.836], [6.127, 5.476, 23.839], [8.341, 8.404, 15.313], [0.868, 3.476, 17.903], [7.766, 7.431, 19.664], [2.622, 0.226, 23.839], [7.816, 8.93, 18.135], [7.877, 5.155, 22.023], [0.879, 7.877, 21.822], [6.124, 2.668, 23.79], [9.625, 4.039, 22.319], [9.626, 6.446, 19.76], [2.579, 8.98, 20.188], [1.863, 9.256, 15.185], [4.665, 1.791, 16.464], [0.821, 1.857, 16.551], [8.691, 6.364, 15.105], [4.293, 5.185, 14.426], [4.296, 0.745, 14.458], [2.794, 5.013, 18.234], [6.192, 1.391, 11.637], [4.015, 7.828, 14.866], [3.438, 9.327, 13.638], [8.954, 6.52, 13.153], [4.398, 0.541, 18.489], [7.738, 6.135, 18.018], [6.213, 4.453, 17.683], [4.701, 5.864, 18.174], [0.611, 0.903, 18.618], [3.601, 8.415, 17.801], [2.196, 1.015, 13.095], [0.951, 8.797, 18.024], [0.23, 7.319, 15.552], [5.617, 3.606, 15.964], [8.117, 3.658, 18.086], [6.081, 8.284, 16.073]]}, "structure_after_r2SCAN": {"cell_angstrom": [10.5, 10.5, 29.0], "elements": "O Si O O O Si Si Si Si O O Si O O Si O O Si O O O Si O O O O O Si Si Si O O O O O Si O Si O Si O O O Si Si O O O Si Si O O Si O Si O O O O O O Si O O Si O O O O O O Si Hf O O Hf O Hf O Hf O O Hf O Hf O O O O O Hf Hf Hf O O Hf O O O Hf O Hf O Hf O O O O Hf Hf Hf Hf O Hf O O O Hf O O O O O Hf O Hf O O O O Hf O O O O Hf O O O O O Hf O O O Zr Zr Zr Pm O Zr O O Zr O O O Zr O O O O O O O O Pm", "tags": "00010110100001111010110111100011010001011100000110011110100001100101011122221121112222111111222122112222111122111222211221212211111221112122221111111111111111111111111", "positions_angstrom": [[9.705, 2.914, 5.235], [5.353, 4.503, 6.646], [2.316, 9.972, 5.76], [5.969, 3.779, 10.62], [0.91, 6.389, 7.576], [9.566, 5.94, 11.765], [6.151, 10.288, 11.49], [0.956, 6.766, 5.976], [1.963, 5.141, 11.442], [6.154, 0.969, 7.842], [7.594, 1.298, 5.673], [10.492, 2.656, 8.386], [0.578, 3.699, 7.29], [7.908, 8.638, 9.835], [5.097, 2.464, 10.997], [1.611, 7.512, 9.785], [1.645, 10.048, 10.309], [9.18, 1.547, 6.012], [5.525, 10.061, 9.977], [6.654, 5.392, 6.267], [1.323, 3.654, 11.692], [1.282, 8.575, 10.93], [1.204, 1.643, 8.763], [10.321, 10.309, 13.202], [10.158, 8.615, 11.255], [2.211, 8.512, 12.25], [9.272, 4.346, 11.978], [7.882, 5.614, 7.272], [3.874, 9.891, 6.296], [2.011, 6.292, 8.761], [0.682, 6.121, 11.811], [6.43, 6.284, 9.934], [5.508, 2.968, 6.129], [3.131, 3.153, 14.634], [10.183, 0.298, 5.662], [0.75, 9.684, 6.225], [4.953, 0.424, 5.594], [7.806, 7.091, 9.54], [9.308, 1.839, 7.61], [3.309, 2.078, 13.451], [9.66, 0.128, 9.742], [4.028, 2.785, 12.18], [0.666, 5.363, 5.153], [6.073, 1.426, 6.276], [3.725, 6.947, 6.459], [9.153, 5.271, 6.428], [5.13, 4.514, 8.267], [2.198, 5.071, 9.791], [10.287, 3.313, 11.278], [10.303, 4.247, 5.969], [4.221, 5.457, 6.001], [9.983, 3.393, 9.703], [0.701, 0.141, 9.155], [7.774, 10.064, 11.748], [6.289, 4.75, 9.376], [3.804, 10.355, 7.861], [10.094, 1.832, 11.83], [2.442, 7.147, 5.523], [4.506, 8.368, 6.222], [0.769, 9.697, 7.859], [0.193, 8.203, 5.76], [8.922, 9.544, 10.704], [0.262, 2.202, 14.391], [7.91, 7.113, 7.923], [4.909, 0.551, 8.81], [3.208, 5.494, 12.353], [7.689, 4.542, 8.493], [4.389, 1.85, 9.662], [3.37, 6.848, 8.055], [5.208, 9.498, 12.564], [9.013, 6.335, 10.303], [0.434, 1.273, 13.075], [0.696, 6.779, 23.109], [0.688, 2.777, 21.541], [0.696, 5.302, 21.725], [4.194, 1.525, 23.121], [8.179, 1.011, 18.623], [10.077, 9.28, 14.8], [2.446, 5.628, 23.541], [0.872, 2.673, 19.514], [2.364, 1.191, 16.53], [9.859, 0.256, 16.14], [5.943, 4.188, 22.015], [5.946, 0.377, 23.547], [0.692, 1.522, 23.121], [7.692, 10.555, 21.727], [5.985, 6.681, 19.872], [2.679, 5.838, 15.996], [2.544, 6.561, 19.597], [5.865, 3.964, 19.78], [7.504, 2.73, 19.461], [2.378, 10.389, 18.314], [7.694, 6.778, 23.112], [4.191, 8.026, 21.533], [0.694, 10.557, 21.719], [0.762, 7.635, 19.43], [2.443, 2.819, 23.495], [7.689, 2.778, 21.535], [2.404, 3.959, 19.848], [6.247, 0.194, 18.335], [5.946, 8.068, 23.489], [7.693, 1.526, 23.119], [4.195, 10.553, 21.732], [2.444, 4.186, 22.019], [9.546, 9.144, 19.832], [6.472, 6.245, 15.173], [2.462, 1.402, 19.73], [9.502, 3.684, 19.818], [5.944, 9.44, 22.017], [9.443, 9.443, 22.005], [1.972, 7.725, 16.16], [4.31, 2.413, 19.449], [5.771, 0.192, 16.317], [4.195, 6.773, 23.116], [2.438, 8.071, 23.486], [9.436, 2.822, 23.497], [7.69, 8.028, 21.526], [9.453, 5.155, 17.923], [9.392, 5.043, 15.962], [9.445, 5.633, 23.539], [4.193, 5.302, 21.726], [3.708, 3.393, 17.679], [9.444, 8.073, 23.476], [4.279, 7.6, 19.392], [4.191, 2.774, 21.536], [2.443, 9.439, 22.011], [5.948, 2.385, 17.817], [5.791, 9.166, 19.65], [0.855, 6.312, 17.797], [5.986, 1.345, 20.036], [9.429, 10.084, 18.062], [9.445, 0.378, 23.537], [5.944, 5.626, 23.54], [8.188, 8.519, 15.058], [0.714, 3.615, 17.646], [7.605, 7.585, 19.366], [2.439, 0.376, 23.54], [7.615, 9.065, 17.806], [7.694, 5.305, 21.724], [0.696, 8.027, 21.522], [5.941, 2.819, 23.49], [9.442, 4.19, 22.02], [9.455, 6.585, 19.499], [2.376, 9.138, 19.91], [1.732, 9.371, 14.992], [4.492, 1.928, 16.202], [0.622, 1.991, 16.297], [8.52, 6.451, 14.929], [4.195, 5.344, 14.35], [4.144, 0.9, 14.245], [2.629, 5.143, 17.988], [6.084, 1.403, 11.69], [3.929, 7.94, 14.753], [3.361, 9.435, 13.526], [8.818, 6.647, 12.993], [4.219, 0.687, 18.2], [7.616, 6.305, 17.701], [6.053, 4.617, 17.412], [4.534, 5.999, 17.921], [0.405, 1.031, 18.356], [3.433, 8.553, 17.574], [2.072, 1.126, 12.893], [0.776, 8.929, 17.751], [0.075, 7.418, 15.344], [5.449, 3.756, 15.712], [7.931, 3.819, 17.823], [6.023, 8.458, 15.764]]}, "notes_on_the_results": {"known_limit": "Where our DFT code holds a lanthanide's 4f shell in the core, it uses pslibrary's PAW files with an added f projector. That projector was set by agreement with VASP, so a repeat in VASP isn't wholly independent. "}, "run_times": ["melt and quench of 2 cells with the learned potential PET-MAD, 64 runs (167 atoms): 2,367 to 5,759 s each on 4 vCPUs (AMD EPYC, Intel Xeon).", "r²SCAN relaxation in our DFT code, 127 runs (167 atoms): 127 to 958 s each on 16 vCPUs (AMD EPYC, Intel Xeon).", "HSE06 single point in our DFT code, 4 runs (167 atoms): 510 to 1,216 s each on 16 vCPUs (AMD EPYC, Intel Xeon)."]}